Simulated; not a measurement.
{"formula": "Tl3Ge2Br2Cl5", "space_group": "I4/mmm", "property": "effective masses", "method": {"name": "r²SCAN+rVV10 without spin–orbit coupling or phonons, as the bare bands' conductivity masses, averaged over each edge's carriers at 300 K", "program": "The DFT code and BoltzTraP2 26.3.1", "known_error": "In our tests against HSE06 with spin–orbit coupling, r²SCAN's mean masses were 8% off for the electrons of 12 semiconductors and 13% off for the holes of nine, which were mostly too light."}, "notes": ["A carrier's mass is the harmonic mean over directions.", "The distance to the next band is the least at one k-point, among the states within 0.1 eV of the edge.", "Spin–orbit coupling on its heavy atoms can change the masses markedly.", "Values are capped at 50 mₑ. A heavier mass is only rough, and the interpolation's noise can make it far too light.", "Coordinates of k are in the reciprocal axes of the conventional cell.", "The remaining notes are on the crystal's structure and ground state.", "Without spin–orbit coupling, the gap in r²SCAN+rVV10 of a halide of Tl or Pb is typically about 10% too narrow."], "structure": {"cell": {"a": 5.135, "c": 26.6}, "sites": [["Tl", "2a", 0, 0, 0], ["Tl", "4e", 0, 0, 0.1788], ["Ge", "4e", 0, 0, 0.4022], ["Br", "4e", 0, 0, 0.2984], ["Cl", "2b", 0, 0, 0.5], ["Cl", "8g", 0, 0.5, 0.0934]], "relaxed_in": "r²SCAN+rVV10", "starting_structure": "a calculated one from the Alexandria database"}, "values": {"electron_mass_mₑ": 0.3, "electron_masses_by_direction_mₑ": {"in the ab plane": 0.2, "along c": 19}, "electron_density_of_states_mass_mₑ": 1.1, "effective_density_of_conduction_states_at_300_K_per_cm3": 2.8e+19, "conduction_bottom_at": "zone-boundary point k = (0.5, 0.5, 0)", "distance_to_the_next_conduction_band_eV": 0.0, "hole_mass_mₑ": 0.19, "hole_masses_by_direction_mₑ": {"in the ab plane": 0.12, "along c": "over 50"}, "hole_density_of_states_mass_mₑ": 0.49, "effective_density_of_valence_states_at_300_K_per_cm3": 8.6e+18, "valence_top_at": "zone-boundary point k = (0.5, 0.5, 0)", "distance_to_the_next_valence_band_eV": 0.4}, "ground_state": {"method": "r²SCAN+rVV10", "program": "dft", "energy_above_hull_meV_per_atom": 46, "magnetic_order": "none"}, "notes_on_the_results": {"notes": ["Holes, whose edge lies at the zone-boundary point k = (0.5, 0.5, 0): 0.12 mₑ in the ab plane and 64 along c, with a harmonic mean of 0.19. Their density-of-states mass, with all bands and valleys, is 0.49 mₑ. At the edge's own wavevector, the next band lies 0.42 eV lower. Among the states within 0.1 eV of the edge, that vertical distance falls to about 0.40 eV."]}, "run_times": {"this_property": ["r²SCAN+rVV10 single point with band energies, 2 runs (12 atoms, 25 k-points): 9 s (bands at 1 k-point) and 14 s (bands at 22 k-points) on 4 vCPUs (Intel Xeon).", "r²SCAN+rVV10 single point with band energies, 5 runs (12 atoms, 25 k-points): from 8 s (bands at 55 k-points) to 39 s (bands at 320 k-points) on 16 vCPUs (Intel Xeon), summing to 89 s.", "BoltzTraP2, band interpolation and Boltzmann transport (12 atoms, 6 bands, 420 irreducible k-points): 9 s on 4 vCPUs (AMD EPYC).", "Together these used 26 vCPU-minutes."]}}